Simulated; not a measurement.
{"material": "amorphous Zr₄₂Al₃₀Hf₂₈ oxynitride with 10% N", "nominal_atomic_percent": {"Al": 10.86, "Hf": 10.14, "N": 6.38, "O": 57.41, "Zr": 15.21}, "how_its_cells_were_made": "The learned potential PET-MAD-S 1.6 cooled 6 melts of about 99 atoms (starting temperature 3900 to 4500 K) at 87 to 99 K/ps, with its pressure corrected to DFT's, to 45% of their starting temperature, and then to 300 K in a few ps. VASP, in r²SCAN+rVV10 without spin, then relaxed each glass's atoms and volume at 0 K. Springs kept the hot anions from pairing. So fast a quench leaves more disorder than a real glass has, and the composition may really crystallise or unmix.", "cell": "Number 3 of 6. One cell's values scatter about the glass's.", "atoms_in_the_cell": {"Al": 12, "Hf": 10, "N": 6, "O": 59, "Zr": 15}, "structure": {"method": "A learned potential's quench, last relaxed in r²SCAN+rVV10 by our DFT code.", "cubic_cell_side_angstrom": 10.712, "positions_angstrom": {"Al": [[3.31, 2.24, 5.5], [1.14, 1.62, 3.21], [3.15, 4.42, 7.46], [5.08, 8.92, 2.73], [4.16, 7.27, 6.73], [10.61, 9.55, 3.02], [2.39, 8.19, 0.98], [3.68, 0.71, 1.64], [2.4, 7.79, 3.77], [1.96, 4.59, 4.03], [8.7, 9.01, 7.69], [8.55, 3.2, 9.08]], "Hf": [[10.34, 6.91, 4.64], [4.61, 6.68, 9.73], [10.1, 4.15, 1.68], [9.0, 0.99, 5.17], [8.47, 4.43, 4.36], [0.16, 3.46, 6.6], [10.52, 9.25, 0.01], [6.91, 8.92, 10.58], [9.1, 6.24, 9.85], [2.82, 9.98, 5.56]], "N": [[3.43, 8.34, 2.44], [3.02, 7.36, 8.33], [6.64, 8.0, 2.21], [4.85, 8.77, 10.2], [6.91, 1.05, 5.84], [5.73, 9.55, 4.49]], "O": [[9.69, 5.56, 3.1], [3.69, 4.88, 9.11], [5.57, 6.76, 7.86], [9.95, 2.56, 8.26], [4.95, 2.89, 4.83], [10.39, 0.65, 3.6], [0.72, 8.42, 1.7], [8.7, 7.26, 8.09], [4.17, 2.19, 2.49], [3.82, 5.5, 6.24], [0.29, 1.51, 6.13], [8.18, 2.41, 10.63], [4.3, 0.69, 5.81], [7.69, 0.87, 3.38], [1.4, 4.54, 7.88], [1.79, 9.95, 7.26], [2.34, 1.1, 4.48], [7.01, 2.6, 8.45], [7.16, 0.15, 0.53], [8.71, 3.15, 2.74], [10.57, 0.5, 10.1], [10.27, 9.3, 8.6], [9.32, 8.59, 3.91], [1.92, 9.24, 10.23], [7.34, 9.64, 8.7], [1.92, 0.75, 1.84], [5.08, 10.59, 2.21], [0.26, 7.43, 6.39], [0.33, 6.98, 9.59], [1.01, 3.45, 3.08], [10.3, 4.95, 5.45], [4.34, 9.17, 7.1], [3.59, 4.78, 3.3], [8.45, 5.24, 0.82], [8.85, 8.13, 10.71], [1.81, 1.46, 8.7], [8.33, 4.88, 8.52], [2.71, 6.6, 0.27], [3.88, 2.86, 7.16], [2.23, 3.59, 0.36], [5.26, 0.62, 8.39], [1.47, 6.29, 3.9], [5.39, 2.98, 0.26], [1.24, 9.11, 4.21], [5.78, 6.86, 5.29], [6.76, 6.81, 10.23], [3.2, 7.98, 5.33], [3.61, 0.78, 10.6], [2.08, 3.6, 5.51], [10.58, 2.21, 1.23], [9.23, 10.46, 6.71], [10.55, 4.68, 10.44], [9.63, 10.15, 1.59], [8.96, 2.9, 5.58], [4.97, 5.57, 0.9], [8.32, 6.43, 5.14], [6.68, 4.99, 3.32], [6.73, 4.38, 6.06], [7.48, 8.55, 6.38]], "Zr": [[6.77, 6.07, 1.52], [6.11, 10.07, 6.78], [5.12, 5.01, 4.68], [1.7, 5.34, 9.81], [1.17, 8.01, 7.98], [8.74, 1.25, 1.58], [3.66, 9.9, 9.1], [0.14, 0.57, 7.98], [7.24, 8.14, 4.28], [3.98, 3.85, 1.35], [5.74, 0.91, 3.95], [5.88, 2.51, 6.8], [6.22, 1.53, 10.04], [7.3, 6.27, 7.02], [1.5, 1.65, 10.64]]}}, "density": {"method": "The volume that VASP's r²SCAN+rVV10 gave after the learned potential's quench.", "known_error": "It was 4% from the measured density (root mean square) in 45 oxide glasses and dense films.", "g_per_cm3": 6.09}, "thermal_conductivity": {"method": "Calculated by the harmonic theory of Allen and Feldman, in r²SCAN+rVV10 without spin, by our plane-wave PAW DFT code. That relaxed the cell's atoms again at its volume, to 0.003 eV/Å, and found its force constants by perturbation theory, at 500 eV and Γ. They were interpolated to 4×4×4 wavevectors, with the long-ranged forces of the Born charges. A mode's diffusivity sums its couplings to the others by the heat flux, and we gave that sum's delta function a Gaussian's standard deviation of 1.2 meV, which is four spacings of the lower half of the modes. The modes have Bose–Einstein statistics, and the structure is frozen at every temperature. Anharmonicity, the long free paths of sound waves, any electrons' heat and a film's interfaces are left out.", "known_error": "It usually reads low, and it failed its check on films. For about 55 bulk oxide glasses at room temperature, it gave a median 0.8 of the measured value, and 0.65 to 1.1 for eight in ten. About a quarter of those were measured as diffusivities, which we multiplied by our own heat capacities. For 19 oxide and nitride films the median was 0.8 too, but that range was 0.5 to 1.6, and it predicted the changes between one laboratory's films no better than assuming none. In–Zn and In–Ga–Zn oxides read 0.45 to 0.75, and no oxide of Hf or Zr could be checked. Other temperatures are nearly unchecked, and the cold values can be much lower still, as Si₃N₄'s was at 100 K.", "cautions": ["Some of these results are doubtful; see the notes after them."], "at_300_k_w_per_m_k": 0.943, "along_x_y_and_z_at_300_k_w_per_m_k": [0.933, 0.989, 0.908], "by_temperature_w_per_m_k": {"100 K": 0.432, "150 K": 0.619, "200 K": 0.761, "250 K": 0.866, "300 K": 0.943, "400 K": 1.04, "500 K": 1.1, "600 K": 1.13}, "notes_on_the_results": {"cautions": ["In this cell, some interpolated modes away from Γ are imaginary, and are left out.", "It had an imaginary mode of 7.4 cm⁻¹ at Γ, and was pushed along that and relaxed again."]}}, "dielectric_response": {"method": "Perturbation theory in r²SCAN+rVV10 by our DFT code, on a shifted 2×2×2 mesh, with the ions' part from the harmonic modes at Γ. One soft mode can dominate that part in a cell.", "known_error": "These weren't themselves checked against measurements. In 356 oxide cells both constants were a median 2% above those of a method in VASP, whose static constant erred by about 25% against measured oxides. That one was 1.6 to 1.8 times too high for five of nine films with much La or Zr, and only 0.4 to 0.6 of the four highest measured constants, those of Nb₂O₅, SrTa₂O₆, LaLuO₃ and a bismuth borate.", "electronic_dielectric_constant": 4.33, "static_dielectric_constant": 26.5, "mean_born_charges_e": {"Al": 2.92, "Hf": 4.95, "N": -2.85, "O": -2.38, "Zr": 4.87}}, "run_times": ["r²SCAN+rVV10 relaxation, perturbation theory with a field and Allen–Feldman sums in our DFT code (102 atoms): 1,225 s on 16 vCPUs (AMD EPYC)."]}